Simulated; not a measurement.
{"formula": "Na2TiF6", "space_group": "P321", "property": "elastic stiffness", "method": {"name": "r²SCAN, from the stresses under strains of about 1% with the atoms relaxed, at 0 K", "program": "dft", "known_error": "In our tests of r²SCAN on semiconductors and insulators without moments, the bulk modulus was typically 6% from the measured one (167 crystals), and the shear modulus 4%, mostly too high (57)."}, "notes": ["The constants are the independent ones, in Voigt's notation, with x along a and y in the plane of a and b.", "The first three moduli are a polycrystal's, as Hill's means of Reuss's and Voigt's bounds, and they give the sound speeds and the Debye temperature. The hydrostatic bulk modulus is a single crystal's, in the limit of zero pressure. The minimum conductivity is Cahill's estimate of what vibrations alone would carry in the same solid fully disordered, at high temperature, and isn't the crystal's.", "An elastically stable crystal can still have unstable vibrations.", "The remaining notes are on the crystal's structure and ground state.", "The gap of a halide in r²SCAN is typically 25 to 35% too narrow, by our tests."], "values": {"bulk_modulus_GPa": 35.0, "shear_modulus_GPa": 14.0, "young_modulus_GPa": 37.2, "poisson_ratio": 0.32, "elastically_stable": true, "elastic_constants_GPa": {"C11": 57.1, "C12": 26.2, "C13": 28.1, "C33": 40.3, "C44": 16.7, "C14": 0.4}, "density_g_per_cm3": 2.8, "hydrostatic_bulk_modulus_GPa": 34.5, "bulk_modulus_bounds_GPa": [34.5, 35.5], "shear_modulus_bounds_GPa": [13.5, 14.6], "universal_anisotropy_index": 0.43, "bulk_over_shear_modulus": 2.49, "young_moduli_along_x_y_z_GPa": [36.3, 36.3, 21.3], "linear_compressibilities_along_x_y_z_per_TPa": [6.86, 6.86, 15.2], "longitudinal_sound_speed_km_per_s": 4.38, "transverse_sound_speed_km_per_s": 2.24, "mean_sound_speed_km_per_s": 2.51, "debye_temperature_K": 312, "minimum_lattice_thermal_conductivity_W_per_m_K": 0.86}, "measured": ["Measured on Na2TiF6 (hexagonal, P-3m1): density 2.78 g/cm³."], "structure": {"cell": {"a": 9.163, "c": 5.076}, "sites": [["Na", "3e", 0.3724, 0, 0], ["Na", "3f", 0.708, 0, 0.5], ["Ti", "1a", 0, 0, 0], ["Ti", "2d", "1/3", "2/3", 0.5001], ["F", "6g", 0.0837, 0.1933, 0.7898], ["F", "6g", 0.1407, 0.5904, 0.7108], ["F", "6g", 0.2252, 0.4728, 0.2897]], "relaxed_in": "r²SCAN", "starting_structure": "a calculated one from the Materials Project"}, "ground_state": {"method": "r²SCAN", "program": "dft", "energy_above_hull_meV_per_atom": 0, "magnetic_order": "none"}, "run_times": {"this_property": ["r²SCAN relaxation in a fixed cell for the elastic constants, 5 runs (27 atoms, 72 k-points): from 9 s (1 step) to 38 s (4 steps) on 16 vCPUs (AMD EPYC), summing to 2.5 min."]}}